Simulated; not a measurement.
{"material": "amorphous Si₇₇Ca₂₃ oxynitride with 52% N", "nominal_atomic_percent": {"Ca": 9.56, "N": 30.38, "O": 28.04, "Si": 32.02}, "how_its_cells_were_made": "The learned potential PET-MAD-S 1.6 cooled 6 melts of about 99 atoms (starting temperature 3600 to 4200 K) at 80 to 92 K/ps, with its pressure corrected to DFT's, to 45% of their starting temperature, and then to 300 K in a few ps. VASP, in r²SCAN+rVV10 without spin, then relaxed each glass's atoms and volume at 0 K. Springs kept the hot anions from pairing. So fast a quench leaves more disorder than a real glass has, and the composition may really crystallise or unmix.", "cell": "Number 5 of 6. One cell's values scatter about the glass's.", "atoms_in_the_cell": {"Ca": 9, "N": 30, "O": 28, "Si": 32}, "structure": {"method": "A learned potential's quench, last relaxed in r²SCAN+rVV10 by our DFT code.", "cubic_cell_side_angstrom": 10.841, "positions_angstrom": {"Ca": [[6.78, 0.3, 3.96], [6.3, 3.8, 2.28], [6.35, 6.64, 4.24], [10.09, 2.28, 9.7], [6.6, 4.78, 9.6], [0.82, 7.18, 6.94], [3.04, 4.26, 4.16], [3.03, 9.57, 4.88], [9.49, 5.45, 3.64]], "N": [[8.67, 10.11, 5.21], [6.57, 9.7, 7.28], [1.22, 9.4, 7.51], [10.02, 0.96, 3.43], [7.54, 1.74, 2.28], [9.84, 4.6, 10.24], [5.33, 7.1, 2.23], [6.46, 0.48, 10.62], [5.15, 7.13, 7.33], [8.3, 9.14, 10.28], [4.97, 1.25, 8.3], [5.48, 8.99, 9.84], [9.11, 0.71, 0.58], [1.4, 10.27, 1.54], [2.35, 0.98, 7.67], [2.84, 9.92, 9.83], [0.04, 9.99, 9.96], [0.58, 0.91, 5.43], [2.91, 3.35, 8.93], [10.05, 3.01, 1.61], [0.73, 3.26, 7.23], [7.26, 7.28, 8.66], [3.76, 2.94, 6.27], [9.3, 9.02, 7.72], [6.93, 9.28, 1.7], [9.82, 9.02, 1.68], [4.12, 1.99, 0.15], [7.75, 3.05, 10.69], [6.88, 4.9, 7.19], [0.75, 5.06, 2.69]], "O": [[6.59, 2.52, 5.79], [8.91, 3.32, 6.57], [2.72, 5.43, 7.01], [4.84, 2.75, 3.81], [1.48, 1.38, 10.37], [3.99, 9.78, 7.32], [3.07, 5.76, 1.91], [3.67, 7.3, 10.8], [1.48, 2.5, 3.08], [1.36, 7.71, 2.58], [1.82, 3.59, 0.66], [7.6, 7.57, 6.08], [5.17, 9.36, 3.82], [4.48, 5.74, 5.08], [8.2, 5.05, 1.72], [10.46, 0.78, 7.89], [0.37, 9.46, 4.04], [0.91, 6.5, 0.34], [2.8, 7.65, 5.85], [4.31, 9.51, 1.28], [1.05, 5.52, 8.78], [10.6, 3.42, 4.69], [10.02, 7.14, 9.35], [5.2, 5.05, 0.47], [8.32, 7.43, 3.36], [5.06, 0.62, 5.62], [7.53, 4.62, 4.53], [10.39, 5.56, 6.04]], "Si": [[8.09, 9.18, 6.48], [5.06, 1.16, 10.0], [6.83, 6.52, 7.17], [1.92, 4.37, 7.99], [2.57, 10.17, 8.11], [0.33, 2.0, 4.14], [10.67, 9.96, 8.23], [2.64, 2.59, 10.5], [9.6, 9.97, 0.22], [7.53, 1.54, 0.56], [0.86, 1.48, 7.03], [5.32, 8.75, 2.34], [1.49, 10.58, 10.77], [3.84, 6.51, 6.33], [0.59, 9.14, 2.4], [6.77, 9.64, 10.81], [10.34, 3.98, 6.22], [4.4, 6.29, 1.09], [9.24, 1.58, 2.11], [7.46, 3.9, 5.99], [8.34, 8.48, 2.23], [10.84, 5.87, 10.0], [10.19, 10.62, 4.67], [3.95, 8.89, 10.65], [0.8, 3.58, 1.94], [8.92, 4.07, 0.68], [1.51, 6.26, 1.84], [5.29, 10.82, 7.13], [5.88, 8.38, 8.3], [8.73, 8.05, 9.04], [3.55, 2.21, 7.75], [5.01, 2.35, 5.36]]}}, "density": {"method": "The volume that VASP's r²SCAN+rVV10 gave after the learned potential's quench.", "known_error": "It was 4% from the measured density (root mean square) in 45 oxide glasses and dense films.", "g_per_cm3": 2.77}, "thermal_conductivity": {"method": "Calculated by the harmonic theory of Allen and Feldman, in r²SCAN+rVV10 without spin, by our plane-wave PAW DFT code. That relaxed the cell's atoms again at its volume, to 0.003 eV/Å, and found its force constants by perturbation theory, at 500 eV and Γ. They were interpolated to 4×4×4 wavevectors, with the long-ranged forces of the Born charges. A mode's diffusivity sums its couplings to the others by the heat flux, and we gave that sum's delta function a Gaussian's standard deviation of 1.5 meV, which is four spacings of the lower half of the modes. The modes have Bose–Einstein statistics, and the structure is frozen at every temperature. Anharmonicity, the long free paths of sound waves, any electrons' heat and a film's interfaces are left out.", "known_error": "It usually reads low, and it failed its check on films. For about 55 bulk oxide glasses at room temperature, it gave a median 0.8 of the measured value, and 0.65 to 1.1 for eight in ten. About a quarter of those were measured as diffusivities, which we multiplied by our own heat capacities. For 19 oxide and nitride films the median was 0.8 too, but that range was 0.5 to 1.6, and it predicted the changes between one laboratory's films no better than assuming none. In–Zn and In–Ga–Zn oxides read 0.45 to 0.75, and no oxide of Hf or Zr could be checked. Other temperatures are nearly unchecked, and the cold values can be much lower still, as Si₃N₄'s was at 100 K.", "at_300_k_w_per_m_k": 1.0, "along_x_y_and_z_at_300_k_w_per_m_k": [1.15, 0.975, 0.891], "by_temperature_w_per_m_k": {"100 K": 0.44, "150 K": 0.656, "200 K": 0.811, "250 K": 0.922, "300 K": 1.0, "400 K": 1.11, "500 K": 1.18, "600 K": 1.22}}, "dielectric_response": {"method": "Perturbation theory in r²SCAN+rVV10 by our DFT code, on a shifted 2×2×2 mesh, with the ions' part from the harmonic modes at Γ. One soft mode can dominate that part in a cell.", "known_error": "These weren't themselves checked against measurements. In 356 oxide cells both constants were a median 2% above those of a method in VASP, whose static constant erred by about 25% against measured oxides. That one was 1.6 to 1.8 times too high for five of nine films with much La or Zr, and only 0.4 to 0.6 of the four highest measured constants, those of Nb₂O₅, SrTa₂O₆, LaLuO₃ and a bismuth borate.", "electronic_dielectric_constant": 3.2, "static_dielectric_constant": 8.64, "mean_born_charges_e": {"Ca": 2.45, "N": -2.25, "O": -1.92, "Si": 3.1}}, "run_times": ["r²SCAN+rVV10 relaxation, perturbation theory with a field and Allen–Feldman sums in our DFT code (99 atoms): 377 s on 16 vCPUs (AMD EPYC)."]}